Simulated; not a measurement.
{"formula": "LuNbO4", "space_group": "C2/m", "property": "effective masses", "method": {"name": "r²SCAN without spin–orbit coupling or phonons, as the bare bands' conductivity masses, averaged over each edge's carriers at 300 K", "program": "The DFT code and BoltzTraP2 26.3.1", "known_error": "We have no test on bands as narrow as its holes', whose masses depend strongly on the functional, and whose real carriers often hop as small polarons, while in our tests the electrons' masses of 12 semiconductors were 8% off HSE06's."}, "notes": ["A carrier's mass is the harmonic mean over directions.", "The distance to the next band is the least at one k-point, among the states within 0.1 eV of the edge.", "r²SCAN puts lutetium's filled 4f level too high, so it may form the valence top here or mix into it, where a real crystal's doesn't.", "Coordinates of k are in the reciprocal axes of the conventional cell.", "The remaining notes are on the crystal's structure and ground state.", "In a wide-gap oxide of Ti, V, Nb, Ta, Mo or W, the gap in r²SCAN is typically 0 to 15% below the measured edge of absorption, by our tests."], "caution": "Some of these results are doubtful; see the notes after them.", "structure": {"cell": {"a": 13.281, "b": 3.954, "c": 7.047, "beta": 106.57}, "sites": [["Lu", "4i", 0.1962, 0, 0.2915], ["Nb", "4i", 0.0987, 0, 0.7102], ["O", "4i", 0.0496, 0, 0.3675], ["O", "4i", 0.1332, 0, 0.9779], ["O", "4i", 0.243, 0, 0.6415], ["O", "4i", 0.3753, 0, 0.3069]], "relaxed_in": "r²SCAN", "starting_structure": "a calculated one from the Materials Project"}, "values": {"electron_mass_mₑ": 1.3, "electron_masses_by_direction_mₑ": {"along b": 0.75, "at 23° from [101]": 1.4, "at 12° from [10−1]": 3.0}, "electron_density_of_states_mass_mₑ": 1.4, "effective_density_of_conduction_states_at_300_K_per_cm3": 4.2e+19, "conduction_bottom_at": "zone-boundary point k = (0, 0, 0.5)", "distance_to_the_next_conduction_band_eV": 0.44, "hole_mass_mₑ": 6.5, "hole_masses_by_direction_mₑ": {"along b": 3.2, "at 23° from [101]": 9.1, "at 12° from [10−1]": 28}, "hole_density_of_states_mass_mₑ": 15, "effective_density_of_valence_states_at_300_K_per_cm3": 1.5e+21, "valence_top_at": "near k = (0.11, 0.41, −0.29)", "distance_to_the_next_valence_band_eV": 0.01}, "ground_state": {"method": "r²SCAN", "program": "dft", "energy_above_hull_meV_per_atom": 85, "magnetic_order": "none"}, "notes_on_the_results": {"notes": ["HSE06 puts the valence top at zone-boundary point k = (0.5, 0.5, 0), so the holes' masses may differ from these.", "The remaining notes are on the crystal's structure and ground state.", "The crystal lies 85 meV per atom above another structure of this formula, one from the Materials Project in space group C2/c."]}, "run_times": {"this_property": ["r²SCAN single point with band energies, 5 runs (12 atoms, 72 k-points): from 8 s (bands at 86 k-points) to 11 s (bands at 303 k-points) on 16 vCPUs (AMD EPYC), summing to 47 s.", "r²SCAN single point with band energies (12 atoms, 72 k-points, bands at 1 k-point): 10 s on 4 vCPUs (AMD EPYC).", "BoltzTraP2, band interpolation and Boltzmann transport (12 atoms, 7 bands, 615 irreducible k-points): 8 s on 4 vCPUs (Intel Xeon).", "Together these used 14 vCPU-minutes."]}}